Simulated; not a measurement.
{"material": "amorphous TiO₂", "defect": "interstitial Ca", "method": "These results are calculated by density functional theory, in the hybrid HSE06 unless a key names another functional. The film is modelled by 6 periodic cells, with no surface, which were chosen from 8 for a low energy and a wide gap. First the learned potential PET-MAD-S 1.6 quenched them from the melt at about 50 K/ps, with springs to keep hot anions from pairing. r²SCAN then aged each by keeping whichever of over 100 local disturbances lowered it, and r²SCAN+rVV10 relaxed it to zero stress. Plain r²SCAN then relaxed its atoms once more. Each site is a random hollow of a cell. The film only relaxes about the defect, and isn't melted or annealed with it, so an impurity that was there during growth may be bonded otherwise. The search can move the defect by a bond or more, and to another place at each charge. Our plane-wave PAW DFT code relaxed each charge at fixed volume and spin, first in r²SCAN (500 eV) from distorted starts and from the neighbouring charges' structures, and then in HSE06 (450 eV) from the best of those, at Γ. Spin–orbit coupling and zero-point motion are left out. Charged cells have Kumagai and Oba's correction, and vertical levels that of Gake et al., both in our own code, with the film's dielectric constants from perturbation theory in r²SCAN, at Γ in one to three of its cells.", "known_error": "In our tests, mostly on vacancies, H and main-group guests in oxides and nitrides, a site's thermodynamic level in HSE06 moved by 0.05 eV in VASP at the same structures (root mean square), by 0.2 in a cell four times as large, and by 0.2 with 60% more starts, which moved a mean of six sites by 0.1. Most hardly moved, and a few by 1 eV or more. Those starts moved HSE06's vertical levels by 0.4 eV, and formation energies in both HSE06 and r²SCAN by 0.2, apart from two sites in Si₃N₄. Where we compared them, HSE06's gaps of such cells lay from about 1.5 eV under measured ones (SiO₂ and AlN) to about 1 over (Nb₂O₅), so whether a level near an edge is in a real film's gap isn't settled.", "check_against_measurements": "In HSE06, eleven vertical levels in amorphous oxides were 0.9 eV from measured absorption, photoemission and detrapping energies (root mean square), which misses our bar of 0.6, though an absorption also has the attraction that these leave out. The error in a change was 1.2 eV, against 2.1 for predicting none. HSE06's thermodynamic levels in two silicate glasses failed against redox potentials in melts: under 80% of pairs were in order, and changes were worse than predicting none. A melt compensates each charge and these cells don't, and the errors follow the defect's charge, by about 1 eV for each unit.", "definitions": "A level is the Fermi level at which two relaxed charges are equal in energy, whatever barrier lies between them. A vertical level keeps the atoms of its first charge, and has no attraction between electron and hole. Each method's edges are its own highest filled and lowest empty levels of the same cell with nothing added. They can be tail states, and they and the film's own traps can lie on the miscoordinated atoms that a fast quench leaves. U is the level at which a charge gains an electron less that at which it loses one. It is given only at sites where every carrier is on or beside the defect, and the spin on the Ca changes in both steps with no bond between anions made or broken, so its mean needn't be the difference of the mean levels. A carrier counts as spread if under about half of it lies in a sphere of 15 atoms' volume. So small a cell can't hold a shallow, hydrogen-like state. A state with no unpaired electron is spin-restricted. Each method has its own state of each charge, which is the lowest that it found, except that one with a spread carrier has to be 0.7 eV lower to count, and one with a carrier trapped elsewhere 0.5 eV. Charges that weren't tried can be lower, as the film itself can trap further carriers. A bond is any contact within 0.45 Å of the covalent radii's sum that no third atom bridges at over 80°. Formation energies have the Fermi level at the method's own valence edge, and exchange atoms with fcc Ca. They leave out what the glass itself gained, where undoing the defect shows a gain. If the Ca held all the change, its formal valence would be the charge. An atom's spin or share is that in its Voronoi cell.", "charges_tried": ["+2", "+1", "0"], "site": "4 of 6", "place_angstrom": [10.48, 4.08, 4.05], "the_host_cells_atoms_by_number_of_bonds_in_r2scan": {"O": {"2": 16, "3": 46, "4": 10}, "Ti": {"4": 2, "5": 7, "6": 22, "7": 5}}, "structure_before_relaxing_made_from_the_r2scan_host": {"lattice_angstrom": [[10.589, 0.21, 0.247], [0.209, 10.843, 0.093], [0.248, 0.098, 10.787]], "positions_angstrom": {"O1": [4.36, 4.48, 0.69], "O2": [4.4, 3.55, 3.91], "O3": [6.6, 5.68, 9.8], "O4": [8.26, 1.69, 6.59], "O5": [0.23, 1.23, 9.55], "O6": [7.53, 3.65, 0.26], "O7": [5.27, 7.75, 9.95], "O8": [6.3, 8.4, 4.4], "O9": [2.71, 1.0, 9.96], "O10": [9.65, 1.86, 1.42], "O11": [5.15, 6.38, 3.42], "O12": [9.17, 4.1, 5.79], "O13": [9.73, 1.47, 4.36], "O14": [2.16, 7.64, 7.29], "O15": [6.7, 1.44, 4.33], "O16": [5.92, 8.26, 1.43], "O17": [1.65, 4.91, 0.65], "O18": [1.21, 3.0, 5.16], "O19": [9.97, 8.36, 7.82], "O20": [5.02, 11.01, 8.32], "O21": [1.53, 2.36, 2.55], "O22": [9.52, 4.67, 0.93], "O23": [6.15, 6.33, 6.13], "O24": [5.36, 10.74, 5.59], "O25": [3.48, 8.51, 4.7], "O26": [8.58, 3.46, 3.26], "O27": [1.55, 10.95, 1.4], "O28": [8.72, 2.81, 9.04], "O29": [8.7, 8.13, 2.75], "O30": [2.65, 4.91, 3.05], "O31": [4.94, 8.17, 7.07], "O32": [1.84, 6.01, 9.26], "O33": [10.25, 10.26, 3.14], "O34": [4.23, 5.68, 8.46], "O35": [10.91, 2.48, 7.53], "O36": [5.1, 2.55, 6.89], "O37": [10.17, 9.68, 0.49], "O38": [9.34, 7.13, 9.93], "O39": [0.26, 6.91, 0.8], "O40": [6.67, 3.71, 5.25], "O41": [6.74, 1.2, 0.63], "O42": [2.88, 9.31, 10.65], "O43": [2.73, 1.71, 7.47], "O44": [11.11, 8.79, 5.41], "O45": [5.82, 2.89, 9.52], "O46": [7.45, 5.16, 7.65], "O47": [3.3, 1.69, 4.91], "O48": [8.9, 10.67, 8.82], "O49": [8.42, 9.99, 5.31], "O50": [7.3, 6.3, 1.31], "O51": [4.2, 1.84, 1.37], "O52": [4.95, 10.31, 0.23], "O53": [2.67, 10.22, 6.71], "O54": [0.58, 3.67, 9.79], "O55": [10.02, 5.3, 8.28], "O56": [1.89, 4.13, 7.5], "O57": [6.98, 10.3, 2.7], "O58": [10.8, 6.26, 3.55], "O59": [3.26, 3.32, 9.47], "O60": [7.68, 5.84, 3.73], "O61": [0.97, 5.72, 5.89], "O62": [1.43, 8.18, 2.59], "O63": [10.82, 11.07, 6.74], "O64": [1.62, 10.93, 4.31], "O65": [6.15, 3.85, 2.23], "O66": [8.93, 6.74, 6.02], "O67": [0.88, 9.55, 8.85], "O68": [3.35, 6.85, 1.35], "O69": [7.35, 7.69, 8.48], "O70": [3.64, 5.91, 5.79], "O71": [7.95, 9.17, 10.67], "O72": [3.68, 9.83, 2.31], "Ti73": [6.67, 10.25, 0.93], "Ti74": [4.72, 7.19, 5.14], "Ti75": [4.5, 4.93, 2.55], "Ti76": [3.33, 4.97, 10.17], "Ti77": [9.33, 1.34, 7.91], "Ti78": [10.54, 7.0, 5.12], "Ti79": [0.19, 1.1, 2.45], "Ti80": [3.29, 0.39, 0.86], "Ti81": [7.06, 7.41, 10.6], "Ti82": [7.59, 5.26, 5.56], "Ti83": [10.26, 8.7, 2.05], "Ti84": [9.67, 3.01, 10.75], "Ti85": [5.87, 6.61, 8.03], "Ti86": [2.47, 3.14, 3.86], "Ti87": [4.48, 9.92, 6.96], "Ti88": [1.69, 1.22, 5.97], "Ti89": [2.62, 5.83, 7.33], "Ti90": [1.63, 6.22, 1.99], "Ti91": [8.24, 2.57, 4.84], "Ti92": [4.11, 8.37, 0.59], "Ti93": [1.15, 9.03, 7.07], "Ti94": [7.24, 4.03, 9.18], "Ti95": [2.43, 9.41, 3.56], "Ti96": [5.74, 2.72, 0.76], "Ti97": [8.95, 6.79, 8.0], "Ti98": [1.48, 10.5, 10.35], "Ti99": [6.82, 10.24, 4.49], "Ti100": [10.8, 4.31, 6.84], "Ti101": [9.6, 9.2, 9.55], "Ti102": [10.9, 5.87, 10.48], "Ti103": [1.59, 2.42, 8.87], "Ti104": [5.2, 2.29, 5.07], "Ti105": [4.44, 1.93, 8.4], "Ti106": [7.01, 7.44, 2.92], "Ti107": [10.11, 10.49, 5.02], "Ti108": [7.96, 4.62, 2.05], "Ca109": [10.48, 4.08, 4.05]}}, "gap_in_hse06_ev": 4.23, "gap_in_r2scan_ev": 2.96, "levels": [{"charges": "+2/+1", "above_valence_edge_in_hse06_ev": 3.22, "below_conduction_edge_in_hse06_ev": 1.02, "above_valence_edge_in_r2scan_ev": 2.71, "notes_on_hse06": ["Here a carrier lies mainly on the film's atoms beyond the defect's first neighbours at charge +1, in a trap that the film has anyway or that the defect made."]}, {"charges": "+1/0", "above_valence_edge_in_hse06_ev": 3.59, "below_conduction_edge_in_hse06_ev": 0.65, "above_valence_edge_in_r2scan_ev": 2.91, "notes_on_hse06": ["Here a carrier lies mainly on the film's atoms beyond the defect's first neighbours at charge +1 and 0, in a trap that the film has anyway or that the defect made."]}], "states_in_hse06": [{"charge": "+2", "unpaired_electrons": 0, "lowest_of_the_charges_tried_at_fermi_levels": "below 3.22 eV", "formation_energy_in_r2scan_ev": -9.11, "correction_included_in_hse06_ev": 0.66, "bonds_of_the_added_Ca": "O at 2.22, O at 2.24, O at 2.32, O at 2.44, O at 2.51, O at 2.60, O at 2.87 Å", "unpaired_electrons_tried_in_either_method": [0], "starts": {"HSE06": 1, "r²SCAN": 6}, "largest_force_ev_per_angstrom": 0.019, "relaxed_positions_of_atoms_that_moved_over_0.15_angstrom": {"O12": [9.25, 4.13, 5.56], "O22": [9.51, 4.61, 1.14], "O24": [5.37, 10.54, 5.62], "O26": [8.36, 3.37, 3.2], "O55": [9.92, 5.21, 8.13], "O65": [6.02, 3.82, 2.14], "Ti79": [0.23, 0.95, 2.41], "Ti86": [2.59, 3.01, 3.87], "Ti108": [7.76, 4.57, 1.97], "Ca109": [10.44, 4.14, 3.35]}}, {"charge": "+1", "unpaired_electrons": 1, "carriers": "some trapped elsewhere in the film", "lowest_of_the_charges_tried_at_fermi_levels": "above 3.22 eV and below 3.59 eV", "formation_energy_in_r2scan_ev": -6.4, "correction_included_in_hse06_ev": 0.31, "bonds_of_the_added_Ca": "O at 2.22, O at 2.24, O at 2.32, O at 2.45, O at 2.52, O at 2.54, O at 2.87 Å", "atoms_with_most_spin": [{"atom": "Ti88", "spin": 0.86, "from_the_added_atom_angstrom": 4.3, "bonds": "O at 2.00, O at 2.10, O at 2.11, O at 2.11, O at 2.16, O at 2.21, O at 2.24 Å"}], "unpaired_electrons_tried_in_either_method": [1], "starts": {"HSE06": 4, "r²SCAN": 12}, "largest_force_ev_per_angstrom": 0.024, "relaxed_positions_of_atoms_that_moved_over_0.15_angstrom": {"O2": [4.43, 3.7, 3.95], "O12": [9.27, 4.15, 5.56], "O18": [1.31, 3.19, 5.07], "O22": [9.52, 4.61, 1.14], "O24": [5.35, 10.51, 5.62], "O26": [8.38, 3.37, 3.2], "O47": [3.46, 1.7, 4.86], "O55": [9.95, 5.24, 8.14], "O65": [6.03, 3.83, 2.13], "Ti79": [0.25, 0.94, 2.43], "Ti86": [2.62, 3.04, 3.87], "Ti104": [5.24, 2.43, 5.09], "Ti108": [7.78, 4.58, 1.98], "Ca109": [10.46, 4.13, 3.35]}}, {"charge": "0", "unpaired_electrons": 2, "carriers": "some trapped elsewhere in the film", "lowest_of_the_charges_tried_at_fermi_levels": "above 3.59 eV", "formation_energy_in_r2scan_ev": -3.49, "bonds_of_the_added_Ca": "O at 2.22, O at 2.23, O at 2.32, O at 2.44, O at 2.53, O at 2.55, O at 2.85 Å", "atoms_with_most_spin": [{"atom": "Ti88", "spin": 0.86, "from_the_added_atom_angstrom": 4.3, "bonds": "O at 1.99, O at 2.09, O at 2.10, O at 2.12, O at 2.16, O at 2.23, O at 2.23 Å"}, {"atom": "Ti94", "spin": 0.82, "from_the_added_atom_angstrom": 6.1, "bonds": "O at 1.94, O at 1.95, O at 1.98, O at 2.00, O at 2.09 Å"}], "other_minima": [{"uncorrected_energy_over_this_in_hse06_ev": 0.89, "unpaired_electrons": 0}], "unpaired_electrons_tried_in_either_method": [0, 2], "starts": {"HSE06": 3, "r²SCAN": 19}, "largest_force_ev_per_angstrom": 0.018, "relaxed_positions_of_atoms_that_moved_over_0.15_angstrom": {"O1": [4.26, 4.67, 0.63], "O2": [4.44, 3.7, 3.99], "O10": [9.8, 1.92, 1.49], "O12": [9.27, 4.15, 5.56], "O15": [6.64, 1.43, 4.47], "O18": [1.3, 3.19, 5.06], "O22": [9.51, 4.62, 1.13], "O24": [5.34, 10.51, 5.62], "O26": [8.36, 3.37, 3.21], "O45": [5.76, 2.77, 9.59], "O47": [3.47, 1.71, 4.9], "O55": [9.94, 5.22, 8.13], "O65": [5.99, 3.85, 2.12], "O68": [3.35, 6.94, 1.49], "Ti79": [0.27, 0.93, 2.44], "Ti86": [2.63, 3.04, 3.89], "Ti96": [5.81, 2.58, 0.66], "Ti104": [5.24, 2.44, 5.14], "Ti108": [7.74, 4.56, 1.97], "Ca109": [10.46, 4.1, 3.32]}}]}